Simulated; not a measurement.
{"formula": "Sr2Ni4InSn3", "space_group": "P-4m2", "property": "Bader charges", "method": {"name": "r²SCAN, with Bader's analysis of the density", "program": "our DFT code", "known_error": "In our tests on over 100 crystals, our DFT code's and VASP's mean charges of an element differed by 0.01 e in the median, and by about 0.3 e at most, in perchlorates, where our DFT code's match a calculation with all the electrons."}, "notes": ["Sites are numbered by element in the order of the structure's list, and are given only where an element's atoms differ by 0.05 e or more.", "A Bader charge is not an oxidation state: in a salt it's usually smaller, and in an alloy it also counts how the atoms share the space.", "Our own script averages the atoms' charges, and gives any maximum of the density on a bond between two like atoms of a non-metal or metalloid to those atoms.", "Electrons between the atoms, as in an electride, count as an atom's unless the density has a maximum there.", "The values leave out spin–orbit coupling."], "structure": {"cell": {"a": 4.499, "c": 10.256}, "sites": [["Sr", "2g", 0, 0.5, 0.2411], ["Ni", "1a", 0, 0, 0], ["Ni", "1b", 0.5, 0.5, 0], ["Ni", "2g", 0, 0.5, 0.6303], ["In", "1c", 0.5, 0.5, 0.5], ["Sn", "1d", 0, 0, 0.5], ["Sn", "2g", 0, 0.5, 0.8812]], "relaxed_in": "r²SCAN", "starting_structure": "a calculated one from the Alexandria database"}, "values": {"mean_charges_e": {"Sr": 1.38, "Ni": -0.56, "In": 0.06, "Sn": -0.2}, "charges_of_unlike_sites_e": {"Ni1": -0.47, "Ni2": -0.46, "Ni3": -0.65}, "mean_basin_volumes_Å3": {"Sr": 18.7, "Ni": 18.1, "In": 22.5, "Sn": 25.2}}, "ground_state": {"method": "r²SCAN", "program": "our DFT code", "energy_above_hull_meV_per_atom": 36, "magnetic_order": "none"}, "run_times": {"this_property": ["Our DFT code, r²SCAN single point with Bader charges (10 atoms, 432 k-points): 59 s on 4 vCPUs (AMD EPYC)."]}}